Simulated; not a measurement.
{"formula": "Li3Pd4Sb", "space_group": "I4/mmm", "property": "Bader charges", "method": {"name": "r²SCAN, with Bader's analysis of the density", "program": "our DFT code", "known_error": "In our tests on over 100 crystals, our DFT code's and VASP's mean charges of an element differed by 0.01 e in the median, and by about 0.3 e at most, in perchlorates, where our DFT code's match a calculation with all the electrons."}, "notes": ["A Bader charge is not an oxidation state: in a salt it's usually smaller, and in an alloy it also counts how the atoms share the space.", "Our own script averages the atoms' charges, and gives any maximum of the density on a bond between two like atoms of a non-metal or metalloid to those atoms.", "Electrons between the atoms, as in an electride, count as an atom's unless the density has a maximum there.", "The values leave out spin–orbit coupling."], "structure": {"cell": {"a": 4.43, "c": 11.736}, "sites": [["Li", "2a", 0, 0, 0], ["Li", "4e", 0, 0, 0.2457], ["Pd", "8g", 0, 0.5, 0.129], ["Sb", "2b", 0, 0, 0.5]], "relaxed_in": "r²SCAN", "starting_structure": "a calculated one from the Alexandria database"}, "values": {"mean_charges_e": {"Li": 0.85, "Pd": -0.73, "Sb": 0.38}, "mean_basin_volumes_Å3": {"Li": 3.1, "Pd": 21.8, "Sb": 18.6}}, "ground_state": {"method": "r²SCAN", "program": "our DFT code", "energy_above_hull_meV_per_atom": 7, "magnetic_order": "none"}, "run_times": {"this_property": ["Our DFT code, r²SCAN single point with Bader charges (8 atoms, 864 k-points): 30 s on 4 vCPUs (Intel Xeon)."]}}